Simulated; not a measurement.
{"formula": "Sc4Rh2PtSn", "space_group": "R-3m", "property": "relaxed structure and formation energy", "method": {"name": "r²SCAN", "program": "dft", "known_error": "On alloys and other crystals with few anions or none in our tests, it missed measured formation enthalpies by 0.05 eV per atom and volumes by 1.5% on average. Its competing phases and elements may have used any of our builds. Put on one zero, their energies agreed within 0.13 meV per atom in nine of ten, but about one magnetic run in fifty ended in another state."}, "notes": ["A learned potential took the relaxation's first steps, and DFT finished it. No distortion of lower symmetry was looked for, except any that an order of spins or orbitals brings, so the crystal may be unstable against one.", "The values with spin–orbit coupling rest on a further run, with no atom moved. All the others leave it out.", "The hull is built from a list of measured and predicted phases of these elements, in the same method. Most of those were relaxed by a learned potential and then loosely by DFT, which in a few left the potential's cell as it was.", "In our tests the cohesive energies of 22 transition metals missed by 0.4 eV per atom on average, and a compound carries its elements' errors in proportion.", "The states at the Fermi level are averaged over about 0.1 eV.", "A label such as Sc1 counts that element's sites, in the structure's order.", "The formation energy is relative to hcp Sc (ferromagnetic in r²SCAN, unlike the real metal; the moments lower that metal by about 40 meV per Sc atom), fcc Rh, fcc Pt and grey Sn.", "Our list of phases has no other structure of this formula, so none was compared.", "r²SCAN puts grey tin, the reference for Sn, about 0.1 eV per atom too far below white tin, the metal (against the real difference in Mehl et al., arXiv:2010.07168). So a metal's formation energy can be about 0.1 eV too high for each Sn atom, as our fit to measured intermetallics also finds, with a wide scatter. That changes its energy above the hull only where elemental Sn is a competing phase."], "values": {"formation_energy_eV_per_atom": -0.96, "energy_above_hull_meV_per_atom": 100, "cohesive_energy_eV_per_atom": 5.45, "band_gap_eV": 0.0, "states_at_fermi_level_per_eV_per_atom": 0.4, "unenhanced_sommerfeld_coefficient_mJ_per_K2_per_mol_of_atoms": 0.95, "density_g_per_cm3": 7.93, "volume_Å3_per_atom": 18.31, "magnetic_order": "none", "formation_energy_with_spin_orbit_eV_per_atom": -0.953, "band_gap_with_spin_orbit_eV": 0.0, "states_at_fermi_level_with_spin_orbit_per_eV_per_atom": 0.4, "dimensions_of_bonding": 3, "is_polar": false, "nearest_neighbours_Å": {"Sc–Pt": 2.73, "Sc–Rh": 2.81, "Sc–Sn": 2.93}, "neighbours": {"Sc1": "1 Pt at 2.73 Å, 4 Rh (3 at 2.81 and 1 at 2.97 Å), 3 Sn at 2.93 Å and 6 Sc (3 at 3.30 and 3 at 3.51 Å)", "Sc2": "4 Rh (1 at 2.83 and 3 at 2.94 Å), 3 Pt at 2.83 Å, 1 Sn at 3.01 Å and 6 Sc (3 at 3.19 and 3 at 3.30 Å)", "Rh": "8 Sc at 2.81 to 2.97 Å and 3 Sn at 3.28 Å", "Pt": "8 Sc (2 at 2.73 and 6 at 2.83 Å) [cube]", "Sn": "8 Sc (6 at 2.93 and 2 at 3.01 Å) and 6 Rh at 3.28 Å"}, "shortest_distances_of_other_pairs_Å": {"Rh–Pt": 3.36}, "lowest_mixture_of_other_formulas": [{"formula": "ScRh", "space_group": "Pm-3m", "share_of_atoms": 0.5, "formation_energy_eV_per_atom": -1.075, "structure_is_from": "the Materials Project"}, {"formula": "Sc2PtSn", "space_group": "P2_1/m", "share_of_atoms": 0.5, "formation_energy_eV_per_atom": -1.045, "structure_is_from": "Alexandria"}], "energy_above_that_mixture_meV_per_atom": 100}, "structure": {"cell": {"a": 4.689, "c": 23.078}, "sites": [["Sc", "6c", 0, 0, 0.1183], ["Sc", "6c", 0, 0, 0.3698], ["Rh", "6c", 0, 0, 0.2472], ["Pt", "3a", 0, 0, 0], ["Sn", "3b", 0, 0, 0.5]], "relaxed_in": "r²SCAN", "before_relaxation": {"source": "a calculated one from the Alexandria database", "space_group": "R-3m", "cell": {"a": 4.707, "c": 23.222}, "sites": [["Sc", "6c", 0, 0, 0.1183], ["Sc", "6c", 0, 0, 0.3699], ["Rh", "6c", 0, 0, 0.2476], ["Pt", "3a", 0, 0, 0], ["Sn", "3b", 0, 0, 0.5]]}}, "notes_on_the_results": {"notes": ["No lower state came from starting with parallel or opposed spins."]}, "run_times": {"relaxation_and_ground_state": ["The learned potential PET-MAD, first guess at the structure, which DFT may not use (8 atoms): 15 s on 4 vCPUs (AMD EPYC).", "r²SCAN single point, 9 runs: from 7 s (8 atoms, 64 k-points, spin-polarised) to 23 s (8 atoms, 256 k-points, spin-polarised, light settings) on 4 vCPUs, summing to 2.0 min.", "r²SCAN single point, 2 runs (16 atoms, 128 k-points, spin-polarised, light settings): 16 to 26 s each on 16 vCPUs (AMD EPYC).", "r²SCAN relaxation (8 atoms, 256 k-points, 5 steps): 16 s on 4 vCPUs (AMD EPYC).", "r²SCAN single point with band energies (8 atoms, 338 k-points, bands at 154 k-points): 18 s on 4 vCPUs (Intel Xeon).", "r²SCAN single point with density of states (8 atoms, 108 k-points, 864-point k-mesh for the density of states): 13 s on 4 vCPUs (Intel Xeon).", "r²SCAN+SOC single point with density of states (8 atoms, 108 k-points, 864-point k-mesh for the density of states): 18 s on 16 vCPUs (AMD EPYC).", "Together these used 28 vCPU-minutes."]}}